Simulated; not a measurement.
{"formula": "CdSnAsP", "space_group": "I2_12_12_1", "property": "surface energy and band edges", "of": {"face": "(0 0 1)", "termination": "half a plane of As, with Sn at 1.49 Å beneath it as cut"}, "method": {"name": "r²SCAN+rVV10 on a slab, with HSE06 for the band edges that are marked so", "program": "dft", "known_error": "In our tests on ten faces, ionisation energies were on average 0.4 eV off in HSE06 and 0.8 in r²SCAN, and up to 1.1 and 1.7 too low (MgO), and seven faces' affinities 0.3 and 0.4 eV off on average, and up to 0.9 and 1.2; the surface energy is untested."}, "notes": ["The cut leaves half of one plane on each side, and a face that ends in a whole plane can have very different values.", "The cut breaks 5.6 Cd–As (2.64 Å) and 5.6 Sn–As (2.60 Å) bonds per nm², for the two new faces together.", "The slab is bare and stoichiometric. A learned potential (PET-OMat) chose its cut and starting positions, from which r²SCAN+rVV10 relaxed it, with its middle held. A reconstruction may have been missed.", "The values leave out spin–orbit coupling."], "caution": "Some of these results are doubtful; see the notes after them.", "structure": {"cell": {"a": 5.967, "b": 6.04, "c": 11.78}, "sites": [["Cd", "4c", 0, 0.25, 0.1157], ["Sn", "4c", 0, 0.25, 0.6237], ["As", "4a", 0.2479, 0, 0.25], ["P", "4b", 0.25, 0.5122, 0]], "relaxed_in": "r²SCAN+rVV10", "starting_structure": "a calculated one, made by putting other elements into a structure from the Materials Project or the Crystallography Open Database and relaxing it with the learned potential PET-OMat", "slab": {"atoms": 64, "thickness_A": 23.6, "surface_cell": {"a": 6.04, "b": 11.93, "gamma": 90.0}}}, "values": {"surface_energy_J_per_m2": 0.76, "ionisation_energy_eV": 5.16, "electron_affinity_eV": 4.77, "ionisation_energy_hse06_eV": 5.33, "electron_affinity_hse06_eV": 4.58, "gap_at_face_eV": 0.4, "tensile_surface_stress_averaged_over_directions_N_per_m": 1.1, "outer_atoms_move_out_from_slab_middle_A": {"As": 0.09}}, "ground_state": {"method": "r²SCAN+rVV10", "program": "dft", "energy_above_hull_meV_per_atom": 4, "magnetic_order": "none"}, "notes_on_the_results": {"notes": ["Relaxing forms new As–As bonds of 2.48 Å.", "It moves Sn atoms by up to 1.0 Å, so the values are of a face that has rearranged, and may no longer end as it was cut.", "The remaining notes are on the crystal's structure and ground state.", "In r²SCAN+rVV10, a gap as narrow as this crystal's is often half the real one, or less."]}, "run_times": {"this_property": ["The learned potential PET-OMat, first guess at the structure, which DFT may not use (8 atoms): 7 s on 4 vCPUs (Intel Xeon).", "The learned potential PET-OMat, screening and relaxations of candidate slabs, 3 runs (at most 128 atoms): from 29 s (1 face) to 3.8 min (14 faces) on 16 vCPUs (AMD EPYC), summing to 5.4 min.", "r²SCAN+rVV10 single point, 17 runs: from 19 s (16 atoms, 105 k-points) to 4.5 min (64 atoms, 40 k-points, cell with vacuum) on 16 vCPUs (AMD EPYC), summing to 24 min.", "r²SCAN+rVV10 single point, 7 runs: from 24 s (8 atoms, 140 k-points) to 7.2 min (48 atoms, 15 k-points, cell with vacuum) on 4 vCPUs, summing to 15 min.", "r²SCAN+rVV10 relaxation in a fixed cell (24 atoms, 16 k-points, cell with vacuum, 5 steps): 6 s on one H100 GPU.", "r²SCAN+rVV10 relaxation in a fixed cell, 6 runs (cell with vacuum): from 71 s (48 atoms, 8 k-points, 7 steps) to 3.3 min (64 atoms, 8 k-points, 9 steps) on 16 vCPUs (AMD EPYC), summing to 11 min.", "r²SCAN+rVV10 single point with band energies, 3 runs (cell with vacuum): from 90 s (40 atoms, 16 k-points, bands at 20 k-points) to 3.1 min (64 atoms, 12 k-points, bands at 17 k-points) on 16 vCPUs (AMD EPYC), summing to 7.5 min.", "r²SCAN+rVV10 single point with band energies, 2 runs (8 atoms, bands at 1 k-point): 10 s (75 k-points) and 13 s (5×5×5 k-mesh) on 4 vCPUs (AMD EPYC).", "HSE06 single point (8 atoms, 75 k-points): 12 s on 16 vCPUs (AMD EPYC).", "HSE06 single point, 2 runs (cell with vacuum): 8.1 min (24 atoms, 9 k-points) and 77 min (48 atoms, 6 k-points) on 16 vCPUs (AMD EPYC).", "HSE06 single point (48 atoms, 6 k-points, cell with vacuum): 30 min on 32 vCPUs (AMD EPYC).", "Together these used 52 vCPU-hours and 6 s of an H100.", "These runs were for 5 cuts of its faces together."]}}